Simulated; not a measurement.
{"material": "amorphous Zr₅₇Ta₂₇Si₁₀Nb₆ oxide", "nominal_atomic_percent": {"Nb": 1.9, "O": 68.4, "Si": 3.16, "Ta": 8.53, "Zr": 18.01}, "how_its_cells_were_made": "The learned potential PET-MAD-S 1.6 cooled 6 melts of about 100 atoms (starting temperature 3700 to 4400 K) at 82 to 98 K/ps, with its pressure corrected to DFT's, to 45% of their starting temperature, and then to 300 K in a few ps. VASP, in r²SCAN+rVV10 without spin, then relaxed each glass's atoms and volume at 0 K. Springs kept the hot anions from pairing. So fast a quench leaves more disorder than a real glass has, and the composition may really crystallise or unmix.", "cell": "Number 6 of 6. One cell's values scatter about the glass's.", "atoms_in_the_cell": {"Nb": 2, "O": 67, "Si": 3, "Ta": 8, "Zr": 18}, "structure": {"method": "A learned potential's quench, last relaxed in r²SCAN+rVV10 by our DFT code.", "cubic_cell_side_angstrom": 11.125, "positions_angstrom": {"Nb": [[3.52, 3.06, 5.27], [10.56, 1.19, 10.21]], "O": [[3.49, 3.72, 1.2], [7.02, 3.26, 8.74], [5.38, 1.03, 8.36], [4.04, 1.22, 5.84], [2.42, 1.65, 4.14], [6.56, 7.28, 1.68], [10.62, 10.09, 3.11], [4.38, 7.05, 4.58], [9.68, 7.7, 2.21], [8.1, 10.14, 1.29], [5.44, 8.99, 7.19], [4.9, 3.57, 6.57], [0.68, 6.53, 6.94], [9.59, 5.08, 1.5], [0.11, 0.37, 1.06], [5.08, 2.36, 3.82], [11.09, 0.83, 4.96], [1.95, 4.31, 9.01], [1.25, 1.62, 9.99], [7.65, 2.48, 5.91], [9.32, 7.25, 7.08], [2.84, 8.37, 6.51], [10.75, 8.45, 11.09], [5.59, 5.46, 10.46], [10.76, 7.85, 4.85], [11.11, 9.24, 6.8], [8.87, 9.91, 5.31], [6.04, 11.12, 4.86], [4.07, 9.5, 3.88], [9.74, 1.72, 8.58], [4.73, 8.79, 0.85], [1.84, 3.54, 5.96], [0.71, 6.57, 1.48], [7.08, 10.96, 7.17], [8.09, 7.11, 10.52], [3.86, 1.41, 10.86], [7.54, 9.13, 8.88], [4.38, 3.41, 9.48], [1.56, 9.81, 4.45], [4.43, 6.3, 7.8], [0.56, 4.72, 3.28], [10.05, 3.39, 5.87], [9.5, 3.02, 3.25], [2.34, 7.5, 9.1], [5.31, 0.03, 2.01], [5.56, 7.86, 9.8], [7.11, 7.25, 5.63], [10.16, 4.46, 8.37], [6.7, 4.73, 3.63], [3.12, 6.55, 0.54], [9.79, 10.7, 10.28], [9.74, 2.51, 0.25], [1.81, 7.01, 3.64], [4.05, 9.79, 9.15], [7.98, 4.92, 6.5], [0.07, 6.28, 10.03], [6.66, 8.76, 3.74], [6.22, 2.85, 0.87], [7.12, 6.49, 8.21], [0.63, 2.3, 2.65], [2.15, 9.53, 0.17], [6.01, 11.01, 10.52], [9.44, 5.7, 4.21], [3.38, 4.28, 3.78], [2.86, 0.06, 2.1], [4.72, 5.78, 2.21], [1.07, 4.03, 0.7]], "Si": [[7.13, 7.66, 9.37], [7.93, 6.48, 6.78], [10.77, 7.69, 6.49]], "Ta": [[10.71, 10.11, 5.07], [10.57, 3.47, 1.63], [5.93, 10.3, 8.71], [0.59, 5.4, 8.5], [5.07, 6.82, 0.48], [10.83, 6.6, 3.3], [2.88, 8.3, 4.62], [3.84, 8.06, 8.07]], "Zr": [[1.56, 7.74, 10.95], [4.21, 0.43, 3.76], [8.38, 3.98, 4.56], [3.83, 10.58, 0.35], [5.23, 3.71, 2.35], [5.46, 4.67, 8.43], [10.0, 9.89, 1.12], [2.58, 3.04, 10.55], [6.41, 9.51, 1.92], [9.74, 6.71, 0.37], [6.08, 6.73, 3.7], [2.38, 5.23, 2.14], [0.41, 2.88, 4.67], [5.74, 2.0, 10.27], [5.98, 1.44, 6.39], [8.8, 3.13, 7.58], [1.09, 0.36, 2.86], [6.93, 9.5, 5.66]]}}, "density": {"method": "The volume that VASP's r²SCAN+rVV10 gave after the learned potential's quench.", "known_error": "It was 4% from the measured density (root mean square) in 45 oxide glasses and dense films.", "g_per_cm3": 5.34}, "thermal_conductivity": {"method": "Calculated by the harmonic theory of Allen and Feldman, in r²SCAN+rVV10 without spin, by our plane-wave PAW DFT code. That relaxed the cell's atoms again at its volume, to 0.003 eV/Å, and found its force constants by perturbation theory, at 500 eV and Γ. They were interpolated to 4×4×4 wavevectors, with the long-ranged forces of the Born charges. A mode's diffusivity sums its couplings to the others by the heat flux, and we gave that sum's delta function a Gaussian's standard deviation of 1.2 meV, which is four spacings of the lower half of the modes. The modes have Bose–Einstein statistics, and the structure is frozen at every temperature. Anharmonicity, the long free paths of sound waves, any electrons' heat and a film's interfaces are left out.", "known_error": "It usually reads low, and it failed its check on films. For about 55 bulk oxide glasses at room temperature, it gave a median 0.8 of the measured value, and 0.65 to 1.1 for eight in ten. About a quarter of those were measured as diffusivities, which we multiplied by our own heat capacities. For 19 oxide and nitride films the median was 0.8 too, but that range was 0.5 to 1.6, and it predicted the changes between one laboratory's films no better than assuming none. In–Zn and In–Ga–Zn oxides read 0.45 to 0.75, and no oxide of Hf or Zr could be checked. Other temperatures are nearly unchecked, and the cold values can be much lower still, as Si₃N₄'s was at 100 K.", "cautions": ["Some of these results are doubtful; see the notes after them."], "at_300_k_w_per_m_k": 0.767, "along_x_y_and_z_at_300_k_w_per_m_k": [0.761, 0.797, 0.744], "by_temperature_w_per_m_k": {"100 K": 0.387, "150 K": 0.531, "200 K": 0.636, "250 K": 0.712, "300 K": 0.767, "400 K": 0.838, "500 K": 0.879, "600 K": 0.904}, "notes_on_the_results": {"cautions": ["In this cell, some interpolated modes away from Γ are imaginary, and are left out."]}}, "dielectric_response": {"method": "Perturbation theory in r²SCAN+rVV10 by our DFT code, on a shifted 2×2×2 mesh, with the ions' part from the harmonic modes at Γ. One soft mode can dominate that part in a cell.", "known_error": "These weren't themselves checked against measurements. In 356 oxide cells both constants were a median 2% above those of a method in VASP, whose static constant erred by about 25% against measured oxides. That one was 1.6 to 1.8 times too high for five of nine films with much La or Zr, and only 0.4 to 0.6 of the four highest measured constants, those of Nb₂O₅, SrTa₂O₆, LaLuO₃ and a bismuth borate.", "electronic_dielectric_constant": 4.02, "static_dielectric_constant": 16.5, "mean_born_charges_e": {"Nb": 5.49, "O": -2.4, "Si": 3.6, "Ta": 5.69, "Zr": 5.19}}, "run_times": ["r²SCAN+rVV10 relaxation, perturbation theory with a field and Allen–Feldman sums in our DFT code (98 atoms): 562 s on 16 vCPUs (AMD EPYC)."]}